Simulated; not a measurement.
{"formula": "Y3AgSn3", "space_group": "C2/m", "property": "Bader charges", "method": {"name": "r²SCAN, with Bader's analysis of the density", "program": "our DFT code", "known_error": "In our tests on over 100 crystals, our DFT code's and VASP's mean charges of an element differed by 0.01 e in the median, and by about 0.3 e at most, in perchlorates, where our DFT code's match a calculation with all the electrons."}, "notes": ["Sites are numbered by element in the order of the structure's list, and are given only where an element's atoms differ by 0.05 e or more.", "A Bader charge is not an oxidation state: in a salt it's usually smaller, and in an alloy it also counts how the atoms share the space.", "Our own script averages the atoms' charges, and gives any maximum of the density on a bond between two like atoms of a non-metal or metalloid to those atoms.", "Electrons between the atoms, as in an electride, count as an atom's unless the density has a maximum there.", "The values leave out spin–orbit coupling."], "values": {"mean_charges_e": {"Y": 1.56, "Ag": -0.8, "Sn": -1.3}, "charges_of_unlike_sites_e": {"Y1": 1.6, "Y2": 1.53, "Y3": 1.56, "Sn1": -0.81, "Sn2": -1.61, "Sn3": -1.47}, "mean_basin_volumes_Å3": {"Y": 18.1, "Ag": 24.2, "Sn": 34.3}}, "structure": {"cell": {"a": 11.371, "b": 4.56, "c": 14.83, "beta": 109.18}, "sites": [["Y", "4i", 0.0313, 0, 0.3818], ["Y", "4i", 0.0985, 0, 0.9227], ["Y", "4i", 0.2354, 0, 0.225], ["Ag", "4i", 0.2683, 0, 0.6106], ["Sn", "4i", 0.3654, 0, 0.4499], ["Sn", "4i", 0.3706, 0, 0.9242], ["Sn", "4i", 0.4841, 0, 0.7694]], "relaxed_in": "r²SCAN", "starting_structure": "a calculated one from the Alexandria database"}, "ground_state": {"method": "r²SCAN", "program": "our DFT code", "energy_above_hull_meV_per_atom": 43, "magnetic_order": "none"}, "run_times": {"this_property": ["Our DFT code, r²SCAN single point with Bader charges (14 atoms, 288 k-points): 17 s on 16 vCPUs (AMD EPYC)."]}}